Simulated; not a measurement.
{"formula": "Rb2Hg(CN)4", "space_group": "Fd-3m", "property": "Bader charges", "method": {"name": "r²SCAN+rVV10, with Bader's analysis of the density", "program": "our DFT code", "known_error": "In our tests on over 100 crystals, our DFT code's and VASP's mean charges of an element differed by 0.01 e in the median, and by about 0.3 e at most, in perchlorates, where our DFT code's match a calculation with all the electrons."}, "notes": ["A Bader charge is not an oxidation state: in a salt it's usually smaller, and in an alloy it also counts how the atoms share the space.", "Our own script averages the atoms' charges, and gives any maximum of the density on a bond between two like atoms of a non-metal or metalloid to those atoms.", "The values leave out spin–orbit coupling.", "The remaining notes are on the crystal's structure and ground state.", "The gap in r²SCAN+rVV10 is typically 20 to 30% too narrow, by our tests."], "caution": "The crystal's structure or ground state is in some doubt; see the notes after the results.", "values": {"mean_charges_e": {"Rb": 0.9, "Hg": 0.79, "C": 0.84, "N": -1.48}, "mean_basin_volumes_Å3": {"Rb": 28.3, "Hg": 25.3, "C": 14.9, "N": 23.7}}, "structure": {"origin_choice": 2, "cell": {"a": 13.108}, "sites": [["Rb", "16c", 0, 0, 0], ["Hg", "8b", 0.375, 0.375, 0.375], ["C", "32e", 0.2785, 0.2785, 0.2785], ["N", "32e", 0.2274, 0.2274, 0.2274]], "relaxed_in": "r²SCAN+rVV10", "starting_structure": "a calculated one from the Materials Cloud three-dimensional crystals database, as copied in the data set Massive Atomic Diversity"}, "ground_state": {"method": "r²SCAN+rVV10", "program": "our DFT code", "energy_above_hull_meV_per_atom": 289, "magnetic_order": "none"}, "notes_on_the_results": {"notes": ["The basins leave out 16% of the cell, where the density is under 0.001 electrons per bohr³.", "The remaining notes are on the crystal's structure and ground state.", "Another structure of this formula, one from the Materials Project in space group R-3c, lies 5 meV per atom below the crystal."]}, "run_times": {"this_property": ["Our DFT code, r²SCAN+rVV10 single point with Bader charges (22 atoms, 4×4×4 k-mesh): 31 s on 4 vCPUs (AMD EPYC)."]}}